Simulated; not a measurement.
{"formula": "Si2TeSe3", "space_group": "Cm", "property": "effective masses", "method": {"name": "r²SCAN+rVV10 without spin–orbit coupling or phonons, as the bare bands' conductivity masses, averaged over each edge's carriers at 300 K", "program": "The DFT code and BoltzTraP2 26.3.1", "known_error": "In our tests against HSE06 with spin–orbit coupling, r²SCAN's mean masses were 8% off for the electrons of 12 semiconductors and 13% off for the holes of nine, which were mostly too light."}, "notes": ["A carrier's mass is the harmonic mean over directions.", "The distance to the next band is the least at one k-point, among the states within 0.1 eV of the edge.", "Coordinates of k are in the reciprocal axes of the conventional cell.", "The remaining notes are on the crystal's structure and ground state.", "The gap in r²SCAN+rVV10 is typically 20 to 30% too narrow, by our tests."], "structure": {"cell": {"a": 11.357, "b": 5.985, "c": 6.254, "beta": 122.03}, "sites": [["Si", "4b", 0, 0.2455, 0], ["Te", "2a", 0.3642, 0, 0.6308], ["Se", "2a", 0.1268, 0, 0.9207], ["Se", "2a", 0.6198, 0, 0.3191], ["Se", "2a", 0.8801, 0, 0.0958]], "relaxed_in": "r²SCAN+rVV10", "starting_structure": "a calculated one from the Open Quantum Materials Database"}, "values": {"electron_mass_mₑ": 0.62, "electron_masses_by_direction_mₑ": {"at 27° from the normal to the ab plane": 0.42, "at 27° from a": 0.62, "along b": 1.2}, "electron_density_of_states_mass_mₑ": 0.66, "effective_density_of_conduction_states_at_300_K_per_cm3": 1.3e+19, "conduction_bottom_at": "zone-boundary point k = (1, 0, 0)", "distance_to_the_next_conduction_band_eV": 1.57, "hole_mass_mₑ": 1.5, "hole_masses_by_direction_mₑ": {"at 17° from c": 1.1, "along b": 1.2, "at 17° from the normal to the bc plane": 3.2}, "hole_density_of_states_mass_mₑ": 2.5, "effective_density_of_valence_states_at_300_K_per_cm3": 9.7e+19, "valence_top_at": "near k = (0.6, 0, −0.63)", "distance_to_the_next_valence_band_eV": 0.62}, "ground_state": {"method": "r²SCAN+rVV10", "program": "dft", "energy_above_hull_meV_per_atom": 31, "magnetic_order": "none"}, "run_times": {"this_property": ["r²SCAN+rVV10 single point with band energies, 2 runs (6 atoms, 48 k-points): 20 s (bands at 88 k-points) and 26 s (bands at 1 k-point) on 4 vCPUs.", "r²SCAN+rVV10 single point with band energies, 4 runs (6 atoms, 48 k-points): from 13 s (bands at 290 k-points) to 16 s (bands at 320 k-points) on 16 vCPUs (AMD EPYC), summing to 57 s.", "BoltzTraP2, band interpolation and Boltzmann transport (6 atoms, 2 bands, 597 irreducible k-points): 5 s on 4 vCPUs (AMD EPYC).", "Together these used 19 vCPU-minutes."]}}